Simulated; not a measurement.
{"formula": "Bi2CuSnS5", "space_group": "Cmc2_1", "property": "surface energy and work function", "of": {"face": "(0 0 1)", "terminations": ["half a plane of S, with CuSn at 1.78 Å beneath it as cut", "half a plane of S, with S at 0.55 Å and Bi at 1.14 Å beneath it as cut"]}, "method": {"name": "r²SCAN on a slab", "program": "dft", "known_error": "In our r²SCAN tests, work functions were 0.2 eV too low on average and up to 0.7 (37 faces of 16 crystals), and five elements' mean surface energies within 21% of measurement; compounds' are untested."}, "notes": ["The surface stress is rough: in our test on one face of a metal, it went from 0.8 to 1.9 N/m with the mesh and the thickness.", "The cut leaves half of one plane on each side, and a face that ends in a whole plane can have very different values.", "The cut breaks 3.0 Bi–S (3.01 Å), 3.0 Cu–S (2.31 Å) and 3.0 Sn–S (2.65 Å) bonds per nm², for the two new faces together.", "The slab's two sides differ, so its energy and stress are their means, and any pair of numbers is in the order of the terminations.", "The slab is bare and stoichiometric. A learned potential (PET-OMat) chose its cut and starting positions, from which r²SCAN relaxed it, with its middle held. A reconstruction may have been missed, and no other thickness was tried.", "The values leave out spin–orbit coupling."], "caution": "Some of these results are doubtful; see the notes after them.", "values": {"mean_surface_energy_J_per_m2": 0.27, "work_function_eV": [4.69, 5.11], "mean_tensile_surface_stress_averaged_over_directions_N_per_m": 0.0, "outer_atoms_move_out_from_slab_middle_A": [{"S": -0.14}, {"S": -0.17}]}, "structure": {"cell": {"a": 3.896, "b": 17.137, "c": 12.435}, "sites": [["Bi", "4a", 0, 0.0983, 0], ["Bi", "4a", 0, 0.1422, 0.432], ["Cu", "4a", 0, 0.4973, 0.733], ["Sn", "4a", 0, 0.2024, 0.7353], ["S", "4a", 0, 0.0514, 0.795], ["S", "4a", 0, 0.2901, 0.0914], ["S", "4a", 0, 0.2931, 0.3921], ["S", "4a", 0, 0.366, 0.7792], ["S", "4a", 0, 0.4962, 0.0475]], "relaxed_in": "r²SCAN", "starting_structure": "a calculated one from the Alexandria database", "slab": {"atoms": 36, "thickness_A": 12.4, "surface_cell": {"a": 3.9, "b": 17.14, "gamma": 90.0}}}, "ground_state": {"method": "r²SCAN", "program": "dft", "energy_above_hull_meV_per_atom": 69, "magnetic_order": "none"}, "notes_on_the_results": {"notes": ["The atoms of so soft a crystal can stay where the learned potential left them, with forces under the limit, so the outer atoms' moves are unsure.", "Another cut of this face gives 0.29 J/m², as the mean of its two sides."]}, "run_times": {"this_property": ["The learned potential PET-OMat, first guess at the structure, which DFT may not use (18 atoms): 12 s on 4 vCPUs (AMD EPYC).", "The learned potential PET-OMat, screening and relaxations of candidate slabs, 3 runs (at most 112 atoms): from 52 s (1 face) to 6.3 min (14 faces) on 16 vCPUs, summing to 8.4 min.", "r²SCAN relaxation in a fixed cell, 5 runs (cell with vacuum): from 51 s (36 atoms, 30 k-points, 6 steps) to 2.5 min (108 atoms, 9 k-points, 7 steps) on 16 vCPUs, summing to 7.5 min.", "r²SCAN single point, 9 runs: from 24 s (18 atoms, 98 k-points, cell with vacuum) to 3.7 min (108 atoms, 20 k-points, cell with vacuum) on 16 vCPUs (AMD EPYC), summing to 12 min.", "Together these used 7.4 vCPU-hours.", "These runs were for 5 cuts of its faces together."]}}